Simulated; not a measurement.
{"formula": "CaMnBr4", "space_group": "C2/m", "property": "relaxed structure and formation energy", "method": {"name": "r²SCAN+U+rVV10 (U = 1.7 eV on Mn)", "program": "dft", "known_error": "On oxides and halides with a U in our tests, it missed measured formation enthalpies by 0.03 eV per atom and volumes by 2% on average. Its competing phases and elements may have used any of our builds. Put on one zero, their energies agreed within 0.13 meV per atom in nine of ten, but about one magnetic run in fifty ended in another state."}, "notes": ["A learned potential took the relaxation's first steps, and DFT finished it. No distortion of lower symmetry was looked for, except any that an order of spins or orbitals brings, so the crystal may be unstable against one.", "The hull is built from a list of measured and predicted phases of these elements, in the same method. Most of those were relaxed by a learned potential and then loosely by DFT, which in a few left the potential's cell as it was.", "The energies of the metals with a U, and of O₂, F₂ and Cl₂, each have a shift that is fitted to measured formation enthalpies.", "A label such as Br1 counts that element's sites, in the structure's order.", "The formation energy is relative to fcc Ca, Mn's fitted energy and solid Br₂.", "Our list of phases has no other structure of this formula, so none was compared.", "Its gap is called direct or indirect in the zone of the magnetic cell, which is twice as large as the crystal's primitive cell and folds its bands.", "In our tests on five chlorides and bromides, the gap in r²SCAN with a U was up to 1.5 eV too narrow.", "r²SCAN+U+rVV10 can choose the wrong magnetic order, or give one to a crystal that really has none."], "values": {"formation_energy_eV_per_atom": -1.764, "energy_above_hull_meV_per_atom": 15, "band_gap_eV": 3.99, "gap_is_direct": true, "least_direct_gap_eV": 3.99, "density_g_per_cm3": 3.89, "volume_Å3_per_atom": 29.47, "magnetic_order": "antiferromagnetic", "kind_of_order_is_decided_in_this_method": true, "net_moment_μB_per_formula_unit": 0.0, "dimensions_of_bonding": 2, "is_polar": false, "nearest_neighbours_Å": {"Mn–Br": 2.7, "Ca–Br": 2.86}, "neighbours": {"Ca": "6 Br (4 at 2.86 and 2 at 2.88 Å) [CaBr₆ octahedron, angles 84 to 96°]", "Mn": "6 Br (2 at 2.70 and 4 at 2.74 Å) [MnBr₆ octahedron, angles 85 to 95°]", "Br1": "2 Mn at 2.74 Å and 1 Ca at 2.88 Å", "Br2": "1 Mn at 2.70 Å and 2 Ca at 2.86 Å"}, "lowest_mixture_of_other_formulas": [{"formula": "CaBr2", "space_group": "R-3m", "share_of_atoms": 0.5, "formation_energy_eV_per_atom": -2.298, "structure_is_from": "Alexandria"}, {"formula": "MnBr2", "space_group": "P-3m1", "share_of_atoms": 0.5, "formation_energy_eV_per_atom": -1.26}], "energy_above_that_mixture_meV_per_atom": 15}, "structure": {"cell": {"a": 14.383, "b": 4.029, "c": 7.002, "beta": 119.35}, "sites": [["Ca", "2a", 0, 0, 0], ["Mn", "2d", 0, 0.5, 0.5], ["Br", "4i", 0.1219, 0, 0.4722], ["Br", "4i", 0.3758, 0, 0.0606]], "relaxed_in": "r²SCAN+U+rVV10 (U = 1.7 eV on Mn)", "before_relaxation": {"source": "a calculated one from the Alexandria database", "space_group": "C2/m", "cell": {"a": 15.414, "b": 4.074, "c": 7.084, "beta": 115.3}, "sites": [["Ca", "2a", 0, 0, 0], ["Mn", "2d", 0, 0.5, 0.5], ["Br", "4i", 0.1087, 0, 0.4526], ["Br", "4i", 0.3878, 0, 0.0835]]}}, "notes_on_the_results": {"notes": ["Through its 6 Br, Ca shares edges with 2 Ca and 4 Mn. Through its 6 Br, Mn shares edges with 4 Ca and 2 Mn.", "The strongest bonds, judged by their lengths, form layers, and the shortest contact between those is Br–Br at 3.85 Å.", "The CaBr₂ in the mixture lies 7 meV per atom below a measured form, which is in space group Pnnm (COD 4031227).", "Occupations of the d shells' natural orbitals, out of 1 for each spin, with U = 1.7 eV on Mn: Mn, majority 1.00 × 5 and minority 0.10, 0.09, 0.02 × 3."]}, "run_times": {"relaxation_and_ground_state": ["The learned potential PET-OMat, first guess at the structure, which DFT may not use (6 atoms): 9 s on 4 vCPUs (AMD EPYC).", "r²SCAN+U+rVV10 single point, 11 runs (spin-polarised): from 8 s (6 atoms, 48 k-points, light settings) to 20 s (12 atoms, 36 k-points, light settings) on 4 vCPUs (Intel Xeon), summing to 2.6 min.", "r²SCAN+U+rVV10 single point, 5 runs (12 atoms, spin-polarised, light settings): from 4 s (36 k-points) to 9 s (64 k-points) on 16 vCPUs, summing to 32 s.", "r²SCAN+U+rVV10 relaxation, 5 runs (spin-polarised): from 7 s (12 atoms, 135 k-points, 2 steps) to 15 s (6 atoms, 270 k-points, 2 steps) on 16 vCPUs, summing to 56 s.", "r²SCAN+U+rVV10 single point with band energies, 2 runs (12 atoms, 135 k-points, spin-polarised): 9 s (bands at 43 k-points) and 25 s (bands at 75 k-points) on 16 vCPUs.", "Together these used 44 vCPU-minutes."]}}